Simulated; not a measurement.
{"material": "amorphous Al₇₆Hf₁₅Si₉ oxide", "family": "amorphous high-κ oxides", "design": {"base": "Al", "second": "Hf", "second_percent": 15, "third": "Si", "third_percent": 9, "fourth": null, "fourth_percent": 0, "nitrogen": 0}, "nominal_atomic_percent": {"Al": 29.01, "Hf": 5.73, "O": 61.83, "Si": 3.44}, "method": "One cell of this glass, which learned potentials quenched from the melt and DFT then relaxed. One cell's values scatter about the glass's. Springs kept the hot anions from pairing. So fast a quench leaves more disorder than a real glass has, and the composition may really crystallise or unmix. VASP then calculated the cells in r²SCAN+rVV10 at one k-point, without spin. A cell counts as relaxed if no force is over 0.15 eV/Å. A learned potential proposes how the ions follow a strain or a field, and directions in which it slides are pinned. That can leave one cell's modulus a fifth too high. The moduli are Voigt's averages, an upper bound. Neighbours are counted within 1.32 times the cation's usual distance to its three nearest anions, and their means are over the cations. The mean bond length averages each kind of bond's median. The formation energy is from the elements' crystals and molecules, whose runs had their own cutoff and k-meshes, with no correction. The electrons' responses are plain r²SCAN's. The spectrum is of independent electrons on a finer mesh, with the empty bands raised by HSE06's shift. Tauc's line is fitted where α is 30,000 to 200,000 per cm, and no gap is given where it ends well below the cells' lowest transitions. The index is at 633 nm, from ε∞ in a finite field, with that spectrum's dispersion.", "check_against_measurements": {"summary": "Against measurements on dense films and bulk glasses of oxides and oxynitrides, this method's mean error, and its root-mean-square error in a change, were: density 1% low and 5% (45 cases); Young's modulus 18% low and 21% (29 cases); index 1% high and 3% (34 cases); dielectric constant κ 3% low and 37% (76 cases); Tauc gap 13% low and 23% (31 cases, and 1 with no value). Over amorphous materials of all sorts, they were 1% high and 2% for 50 bond lengths, and 1% high and 13% for 53 coordination numbers. No formation energy or thermal conductivity was compared.", "properties": {"density": {"bar": "met", "least_change_taken_as_resolved": "12%"}, "Young's modulus": {"bar": "missed, with an error in a change of 21% (23% among films), against a bar of 11% and 64% for predicting no change", "least_change_taken_as_resolved": "26%"}, "refractive index": {"bar": "missed, with an error in a change of 4.1% among films, against a bar of 3.5% and 19% for predicting no change", "least_change_taken_as_resolved": "7%"}, "dielectric constant κ": {"bar": "missed, with an error in a change of 37% (45% among films), against a bar of 15% and 90% for predicting no change", "least_change_taken_as_resolved": "57%"}, "Tauc gap": {"bar": "missed, with an error in a change of 23%, against a bar of 9% and 39% for predicting no change", "least_change_taken_as_resolved": "26%"}, "mean bond length": {"bar": "missed, with an error in a change of 2.7% among films, against a bar of 2% and 22% for predicting no change", "least_change_taken_as_resolved": "4%"}, "mean coordination number": {"bar": "missed, with an error in a change of 13% (15% among films), against a bar of 10% and 69% for predicting no change", "least_change_taken_as_resolved": "17%"}}}, "atoms_in_the_cell": {"Al": 30, "Hf": 6, "O": 63, "Si": 3}, "density_g_per_cm3": 4.205, "youngs_modulus_gpa": 134.543, "mean_coordination": 4.692, "mean_bond_length_angstrom": 1.854, "formation_energy_ev_per_atom": -3.273, "bulk_modulus_gpa": 114.238, "shear_modulus_gpa": 51.6, "failures": [], "structure_from_the_learned_potential": {"cubic_cell_side_angstrom": 10.555, "positions_angstrom": {"Al": [[2.512, 1.188, 9.848], [7.029, 3.424, 7.605], [2.422, 5.393, 2.397], [6.59, 9.727, 9.759], [2.5, 8.718, 0.005], [10.283, 8.724, 1.241], [8.421, 9.109, 5.128], [3.049, 7.226, 5.589], [9.423, 4.782, 8.784], [8.192, 2.098, 10.126], [8.971, 5.971, 0.862], [5.218, 6.645, 3.277], [0.077, 6.928, 3.68], [2.967, 3.954, 5.21], [0.219, 1.482, 1.417], [0.684, 7.05, 9.488], [1.026, 2.983, 6.938], [2.537, 8.528, 3.021], [8.777, 1.536, 5.433], [5.21, 9.507, 1.658], [2.851, 0.114, 4.929], [5.342, 9.457, 4.342], [6.368, 0.539, 6.563], [8.738, 10.055, 8.178], [6.06, 6.638, 0.316], [5.207, 1.894, 0.477], [0.256, 3.764, 3.761], [10.44, 9.869, 3.588], [2.684, 2.362, 2.521], [6.902, 4.337, 1.481]], "Hf": [[5.817, 5.61, 6.108], [8.061, 4.585, 4.187], [0.609, 5.853, 6.338], [5.35, 2.168, 3.915], [3.894, 9.701, 7.602], [4.203, 3.233, 7.949]], "O": [[4.589, 0.187, 5.901], [1.58, 10.075, 3.808], [5.692, 4.562, 7.917], [2.991, 4.561, 8.813], [9.64, 2.276, 0.443], [0.025, 1.584, 6.459], [4.766, 6.103, 9.923], [1.069, 3.853, 5.314], [9.708, 5.753, 4.801], [5.623, 0.203, 0.408], [4.04, 2.061, 9.648], [4.55, 6.624, 4.943], [6.749, 6.063, 4.312], [9.264, 0.074, 4.619], [6.624, 3.477, 3.076], [2.768, 2.79, 6.656], [7.96, 0.409, 9.61], [2.757, 4.833, 0.807], [2.092, 10.46, 6.605], [5.999, 8.404, 0.319], [7.92, 8.577, 8.947], [1.433, 1.635, 8.509], [5.753, 5.728, 1.842], [2.916, 4.032, 3.396], [3.311, 6.848, 2.796], [3.546, 7.94, 7.118], [2.419, 7.001, 9.984], [1.356, 7.3, 4.936], [3.222, 1.64, 4.113], [2.932, 10.02, 9.415], [5.353, 0.201, 3.125], [0.694, 7.089, 7.797], [8.349, 3.338, 8.781], [5.649, 8.328, 2.973], [9.01, 7.62, 1.248], [4.769, 3.744, 5.393], [8.158, 0.653, 6.958], [7.461, 5.555, 0.032], [10.214, 5.7, 10.138], [5.785, 9.986, 8.142], [0.176, 4.291, 7.707], [3.354, 9.165, 1.485], [7.481, 4.235, 6.115], [0.703, 8.636, 10.362], [8.58, 4.833, 2.168], [0.854, 2.465, 2.757], [8.82, 8.491, 6.71], [9.505, 8.335, 3.938], [3.566, 8.963, 4.517], [10.191, 10.381, 1.883], [6.738, 9.49, 5.368], [6.497, 7.153, 7.133], [4.383, 2.373, 1.92], [0.906, 8.018, 2.405], [1.946, 1.375, 0.909], [8.729, 6.108, 7.908], [2.643, 5.516, 6.143], [6.908, 1.628, 5.098], [0.683, 5.359, 2.872], [9.305, 2.949, 4.399], [10.46, 10.061, 8.209], [6.717, 2.84, 0.381], [5.94, 2.047, 7.594]], "Si": [[0.813, 0.52, 7.443], [7.954, 7.491, 7.683], [3.293, 5.558, 10.034]]}}, "structure_relaxed_by_dft": {"cubic_cell_side_angstrom": 10.549, "positions_angstrom": {"Al": [[2.512, 1.191, 9.845], [7.017, 3.419, 7.596], [2.43, 5.393, 2.39], [6.585, 9.722, 9.761], [2.501, 8.716, 0.003], [10.268, 8.727, 1.232], [8.416, 9.108, 5.129], [3.052, 7.233, 5.585], [9.419, 4.774, 8.774], [8.187, 2.098, 10.113], [8.978, 5.956, 0.867], [5.218, 6.639, 3.272], [0.077, 6.926, 3.674], [2.962, 3.945, 5.199], [0.214, 1.49, 1.425], [0.684, 7.044, 9.48], [1.024, 2.976, 6.931], [2.537, 8.528, 3.017], [8.776, 1.532, 5.429], [5.208, 9.505, 1.66], [2.847, 0.119, 4.927], [5.336, 9.445, 4.344], [6.366, 0.537, 6.561], [8.728, 10.041, 8.172], [6.066, 6.629, 0.313], [5.203, 1.896, 0.477], [0.245, 3.783, 3.756], [10.438, 9.853, 3.587], [2.68, 2.367, 2.519], [6.901, 4.327, 1.481]], "Hf": [[5.797, 5.608, 6.106], [8.046, 4.575, 4.188], [0.623, 5.844, 6.325], [5.34, 2.166, 3.917], [3.893, 9.695, 7.595], [4.192, 3.22, 7.936]], "O": [[4.584, 0.189, 5.895], [1.583, 10.077, 3.807], [5.676, 4.554, 7.908], [2.985, 4.555, 8.796], [9.629, 2.284, 0.446], [0.026, 1.578, 6.451], [4.771, 6.101, 9.906], [1.067, 3.858, 5.308], [9.709, 5.733, 4.786], [5.621, 0.206, 0.413], [4.04, 2.061, 9.645], [4.547, 6.627, 4.933], [6.736, 6.055, 4.304], [9.266, 0.072, 4.617], [6.618, 3.47, 3.07], [2.762, 2.778, 6.638], [7.956, 0.408, 9.602], [2.764, 4.825, 0.802], [2.097, 10.454, 6.601], [5.997, 8.397, 0.325], [7.911, 8.568, 8.955], [1.439, 1.634, 8.502], [5.748, 5.72, 1.838], [2.918, 4.035, 3.393], [3.307, 6.851, 2.789], [3.552, 7.93, 7.122], [2.419, 6.997, 9.981], [1.361, 7.294, 4.929], [3.216, 1.646, 4.114], [2.933, 10.018, 9.409], [5.34, 0.198, 3.128], [0.699, 7.08, 7.789], [8.34, 3.333, 8.768], [5.646, 8.323, 2.973], [9.009, 7.604, 1.263], [4.764, 3.737, 5.388], [8.158, 0.652, 6.951], [7.464, 5.542, 0.039], [10.211, 5.693, 10.127], [5.788, 9.981, 8.137], [0.174, 4.285, 7.697], [3.354, 9.165, 1.485], [7.466, 4.242, 6.114], [0.704, 8.627, 10.356], [8.582, 4.816, 2.169], [0.851, 2.478, 2.757], [8.806, 8.501, 6.72], [9.499, 8.322, 3.955], [3.558, 8.955, 4.52], [10.179, 10.381, 1.883], [6.733, 9.492, 5.369], [6.491, 7.151, 7.125], [4.378, 2.374, 1.921], [0.896, 8.038, 2.411], [1.942, 1.373, 0.915], [8.721, 6.101, 7.907], [2.661, 5.511, 6.137], [6.906, 1.631, 5.093], [0.693, 5.368, 2.862], [9.3, 2.947, 4.41], [10.452, 10.05, 8.211], [6.716, 2.834, 0.381], [5.929, 2.041, 7.582]], "Si": [[0.813, 0.511, 7.438], [7.946, 7.486, 7.688], [3.294, 5.555, 10.018]]}}, "run_times": ["melt and quench on the learned potential PET-MAD-S 1.6 (with VASP's single points, to correct its pressure), 6 runs (97 to 102 atoms): 5,295 to 8,649 s each on 4 vCPUs (AMD EPYC).", "r²SCAN+rVV10 relaxation in VASP, 6 runs (97 to 102 atoms): 232 to 544 s each on 16 vCPUs (AMD EPYC, Intel Xeon).", "r²SCAN response to a field in VASP, 4 runs (97 to 102 atoms): 439 to 1,080 s each on 16 vCPUs (AMD EPYC, Intel Xeon).", "r²SCAN+rVV10 force constants in VASP, 4 runs (97 to 102 atoms): 426 to 773 s each on 16 vCPUs (AMD EPYC).", "r²SCAN+rVV10 elastic constants in VASP, 6 runs (97 to 102 atoms): 624 to 1,234 s each on 16 vCPUs (AMD EPYC).", "HSE06 levels in VASP, 4 runs (97 to 102 atoms): 74 to 147 s each on 16 vCPUs (AMD EPYC, Intel Xeon).", "r²SCAN optical spectrum in VASP, 4 runs (97 to 102 atoms): 522 to 687 s each on 16 vCPUs (AMD EPYC)."]}